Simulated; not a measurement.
{"series": "Selective deposition: a molecule's loss from a layer of SiMe₃(NMe₂) [(dimethylamino)trimethylsilane] on amorphous TiO₂ with 4.1 OH per nm², by each co-reactant", "what_changes": "the co-reactant", "about": "These values are gathered from the members' own records, and the series may have further members that aren't given here. A pair of members is compared in the methods that have both. The methods disagree on it if two put it in opposite orders, each by more than any stated margin, and it's otherwise too close to tell if one is within that margin. Signs are counted likewise. A percentage is null where the mean size is within the margin. Agreement between methods doesn't show that they're right.", "quantities": [{"quantity": "the energy of the fastest reaction's top, from the reactants, in eV", "methods_and_checks": ["Each member is the first loss from one small, full layer, of a molecule from its better-held half (or of the nearest pairs, for a disulfide). A molecule's going back as it came is left out of the losses by heat. Which sorts were searched depends on what lies near those molecules, such as a proton of the face's, so a difference between members may be their packings' doing. A lower path, or another reaction altogether, may exist. Plane-wave PAW DFT on slabs in the DFT code. Learned potentials proposed the structures, r²SCAN+rVV10 converged them, and any other method is a single point on those. Energies have no zero-point terms. The fastest of the searched reactions is taken for each member, by transition-state theory at 250 °C and 10 Pa, so its sort can change along the series. No rate can exceed the gas's collisions with a site. A star marks what is bound to the surface, and an amorphous face is one small patch, whose sites may not be typical. A product can fall back until its by-product leaves, or until a further step uses it up, which is assumed to take a second. An H atom that splits off an arriving molecule on a metal is assumed not to return. This method's transition states missed our check against measurements: r²SCAN+rVV10 put 18 of 19, mostly of small molecules on silicon and metals, lower against the gas than experiments do, and was off by 0.38 eV on average (76% of their mean size, or 3.7 decades in a rate at 250 °C), and rev-vdW-DF2 by 0.30 eV (59%). A second check judged r²SCAN+rVV10's mean errors by pass marks that we fixed beforehand. Its measurements are mostly of small molecules, and its desorptions mostly of weakly bound ones, near 200 K. The 55 free-energy barriers to desorption from metals were 22% off, mostly too high, which passes, but is no better than guessing one value for all (rev-vdW-DF2 was 30% off, mostly too low, and misses). Without Au and Ag r²SCAN+rVV10's error is 32%, which would miss. The 31 on bare oxides and graphite were 18% off, which passes (rev-vdW-DF2 was 29% off, and misses). The 20 prefactors of desorption were 1.5 decades off, mostly too high, which only just passes, but is no better than guessing one value for all. The 16 free-energy barriers to a first reaction on metals were 26% off, mostly too low, which misses (rev-vdW-DF2 was 26% off, mostly too low, and misses). The 14 free-energy barriers to a layer's decomposition on metals were 51% off, mostly too high, which misses, and is no better than guessing one value for all (rev-vdW-DF2 was 50% off, and misses). The worst was four times too high, in a perfect layer that left its fragments no free site, and 3 more layers gave no value. The 10 chances that a precursor reacts at a collision were 4.2 decades off, too high in 8, which misses, and is no better than guessing one value for all (rev-vdW-DF2 was 4.0 decades off, too high in 8, and misses). About half of those references are our estimates from the dose that saturates a face, whereas the calculation is for its best site. The 12 chances that H₂ or CH₄ reacts at a collision with a metal were 1.6 decades off, too high in 12, which passes (rev-vdW-DF2 was 1.0 decades off, too high in 10, and passes). The 43 full layers' densities were 27% off, which misses. On metals the outcome was right for 42 of 43 molecules that react on heating, and 18 of 27 that leave whole, which misses. Another 5 of its slowest cases hadn't ended. No rate was checked for a precursor of Mo, Ru or Hf, on a native oxide, or for any precursor on a layer. These are calculated steps on ideal slabs, and no forecast of whether or where a film grows, even where the methods agree. A rule that we built on such steps called 22 of 50 published cases of selective deposition rightly (44%), where always saying “no selectivity” gets 25."], "members": [{"member": "H₂ [hydrogen]", "note": "C₃H₉OSi* + H₂ → C₃H₁₀OSi + H*. In r²SCAN+rVV10 its products lie 0.57 eV above that top, which can matter more to its rate.", "r²SCAN+rVV10": 1.61, "rev-vdW-DF2": 1.67, "optB88-vdW": 1.69, "HSE06-D3(BJ)": 1.63, "ωB97M-V": 1.69}, {"member": "H₂O [water]", "note": "C₃H₉OSi* + H₂O → C₃H₁₀OSi + OH*. In r²SCAN+rVV10 its products lie 0.38 eV above that top, which can matter more to its rate. ", "r²SCAN+rVV10": 0.25, "rev-vdW-DF2": 0.39, "optB88-vdW": 0.33, "HSE06-D3(BJ)": 0.47, "ωB97M-V": 0.42}], "agreement": {"margin": 0.03, "all methods": {"on_each_member's_sign": {"agree": 2, "disagree": 0}, "on_each_pair's_order": {"agree": 1, "disagree": 0}}, "rev-vdW-DF2 against r²SCAN+rVV10": {"on_each_member's_sign": {"agree": 2, "disagree": 0}, "on_each_pair's_order": {"agree": 1, "disagree": 0}, "mean_difference": 0.1, "mean_absolute_difference_as_percent_of_the_mean_size": 10.8, "mean_absolute_difference_in_changes_between_members_as_percent_of_their_mean_size": 5.9}, "optB88-vdW against r²SCAN+rVV10": {"on_each_member's_sign": {"agree": 2, "disagree": 0}, "on_each_pair's_order": {"agree": 1, "disagree": 0}, "mean_difference": 0.08, "mean_absolute_difference_as_percent_of_the_mean_size": 8.6, "mean_absolute_difference_in_changes_between_members_as_percent_of_their_mean_size": 0.0}, "HSE06-D3(BJ) against r²SCAN+rVV10": {"on_each_member's_sign": {"agree": 2, "disagree": 0}, "on_each_pair's_order": {"agree": 1, "disagree": 0}, "mean_difference": 0.12, "mean_absolute_difference_as_percent_of_the_mean_size": 12.9, "mean_absolute_difference_in_changes_between_members_as_percent_of_their_mean_size": 14.7}, "ωB97M-V against r²SCAN+rVV10": {"on_each_member's_sign": {"agree": 2, "disagree": 0}, "on_each_pair's_order": {"agree": 1, "disagree": 0}, "mean_difference": 0.125, "mean_absolute_difference_as_percent_of_the_mean_size": 13.4, "mean_absolute_difference_in_changes_between_members_as_percent_of_their_mean_size": 6.6}}}, {"quantity": "the fastest reaction's barrier from the bound molecule, in eV", "methods_and_checks": ["Each member is the first loss from one small, full layer, of a molecule from its better-held half (or of the nearest pairs, for a disulfide). A molecule's going back as it came is left out of the losses by heat. Which sorts were searched depends on what lies near those molecules, such as a proton of the face's, so a difference between members may be their packings' doing. A lower path, or another reaction altogether, may exist. Plane-wave PAW DFT on slabs in the DFT code. Learned potentials proposed the structures, r²SCAN+rVV10 converged them, and any other method is a single point on those. Energies have no zero-point terms. The fastest of the searched reactions is taken for each member, by transition-state theory at 250 °C and 10 Pa, so its sort can change along the series. No rate can exceed the gas's collisions with a site. A star marks what is bound to the surface, and an amorphous face is one small patch, whose sites may not be typical. A product can fall back until its by-product leaves, or until a further step uses it up, which is assumed to take a second. An H atom that splits off an arriving molecule on a metal is assumed not to return. This method's transition states missed our check against measurements: r²SCAN+rVV10 put 18 of 19, mostly of small molecules on silicon and metals, lower against the gas than experiments do, and was off by 0.38 eV on average (76% of their mean size, or 3.7 decades in a rate at 250 °C), and rev-vdW-DF2 by 0.30 eV (59%). A second check judged r²SCAN+rVV10's mean errors by pass marks that we fixed beforehand. Its measurements are mostly of small molecules, and its desorptions mostly of weakly bound ones, near 200 K. The 55 free-energy barriers to desorption from metals were 22% off, mostly too high, which passes, but is no better than guessing one value for all (rev-vdW-DF2 was 30% off, mostly too low, and misses). Without Au and Ag r²SCAN+rVV10's error is 32%, which would miss. The 31 on bare oxides and graphite were 18% off, which passes (rev-vdW-DF2 was 29% off, and misses). The 20 prefactors of desorption were 1.5 decades off, mostly too high, which only just passes, but is no better than guessing one value for all. The 16 free-energy barriers to a first reaction on metals were 26% off, mostly too low, which misses (rev-vdW-DF2 was 26% off, mostly too low, and misses). The 14 free-energy barriers to a layer's decomposition on metals were 51% off, mostly too high, which misses, and is no better than guessing one value for all (rev-vdW-DF2 was 50% off, and misses). The worst was four times too high, in a perfect layer that left its fragments no free site, and 3 more layers gave no value. The 10 chances that a precursor reacts at a collision were 4.2 decades off, too high in 8, which misses, and is no better than guessing one value for all (rev-vdW-DF2 was 4.0 decades off, too high in 8, and misses). About half of those references are our estimates from the dose that saturates a face, whereas the calculation is for its best site. The 12 chances that H₂ or CH₄ reacts at a collision with a metal were 1.6 decades off, too high in 12, which passes (rev-vdW-DF2 was 1.0 decades off, too high in 10, and passes). The 43 full layers' densities were 27% off, which misses. On metals the outcome was right for 42 of 43 molecules that react on heating, and 18 of 27 that leave whole, which misses. Another 5 of its slowest cases hadn't ended. No rate was checked for a precursor of Mo, Ru or Hf, on a native oxide, or for any precursor on a layer. These are calculated steps on ideal slabs, and no forecast of whether or where a film grows, even where the methods agree. A rule that we built on such steps called 22 of 50 published cases of selective deposition rightly (44%), where always saying “no selectivity” gets 25."], "members": [{"member": "H₂ [hydrogen]", "note": "C₃H₉OSi* + H₂ → C₃H₁₀OSi + H*. In r²SCAN+rVV10 its products lie 0.57 eV above that top, which can matter more to its rate.", "r²SCAN+rVV10": 1.7, "rev-vdW-DF2": 1.76, "optB88-vdW": 1.83, "HSE06-D3(BJ)": 1.74, "ωB97M-V": 1.82}, {"member": "H₂O [water]", "note": "C₃H₉OSi* + H₂O → C₃H₁₀OSi + OH*. In r²SCAN+rVV10 its products lie 0.38 eV above that top, which can matter more to its rate. ", "r²SCAN+rVV10": 0.72, "rev-vdW-DF2": 0.78, "optB88-vdW": 0.79, "HSE06-D3(BJ)": 0.86, "ωB97M-V": 0.85}], "agreement": {"margin": 0.03, "all methods": {"on_each_member's_sign": {"agree": 2, "disagree": 0}, "on_each_pair's_order": {"agree": 1, "disagree": 0}}, "rev-vdW-DF2 against r²SCAN+rVV10": {"on_each_member's_sign": {"agree": 2, "disagree": 0}, "on_each_pair's_order": {"agree": 1, "disagree": 0}, "mean_difference": 0.06, "mean_absolute_difference_as_percent_of_the_mean_size": 5.0, "mean_absolute_difference_in_changes_between_members_as_percent_of_their_mean_size": 0.0}, "optB88-vdW against r²SCAN+rVV10": {"on_each_member's_sign": {"agree": 2, "disagree": 0}, "on_each_pair's_order": {"agree": 1, "disagree": 0}, "mean_difference": 0.1, "mean_absolute_difference_as_percent_of_the_mean_size": 8.3, "mean_absolute_difference_in_changes_between_members_as_percent_of_their_mean_size": 6.1}, "HSE06-D3(BJ) against r²SCAN+rVV10": {"on_each_member's_sign": {"agree": 2, "disagree": 0}, "on_each_pair's_order": {"agree": 1, "disagree": 0}, "mean_difference": 0.09, "mean_absolute_difference_as_percent_of_the_mean_size": 7.4, "mean_absolute_difference_in_changes_between_members_as_percent_of_their_mean_size": 10.2}, "ωB97M-V against r²SCAN+rVV10": {"on_each_member's_sign": {"agree": 2, "disagree": 0}, "on_each_pair's_order": {"agree": 1, "disagree": 0}, "mean_difference": 0.125, "mean_absolute_difference_as_percent_of_the_mean_size": 10.3, "mean_absolute_difference_in_changes_between_members_as_percent_of_their_mean_size": 1.0}}}, {"quantity": "the fastest reaction's effective free-energy barrier G at 250 °C and 10 Pa, in eV, such that its rate for a site is (kT/h) exp(−G/kT)", "methods_and_checks": ["Each member is the first loss from one small, full layer, of a molecule from its better-held half (or of the nearest pairs, for a disulfide). A molecule's going back as it came is left out of the losses by heat. Which sorts were searched depends on what lies near those molecules, such as a proton of the face's, so a difference between members may be their packings' doing. A lower path, or another reaction altogether, may exist. Plane-wave PAW DFT on slabs in the DFT code. Learned potentials proposed the structures, r²SCAN+rVV10 converged them, and any other method is a single point on those. Energies have no zero-point terms. The fastest of the searched reactions is taken for each member, by transition-state theory at 250 °C and 10 Pa, so its sort can change along the series. No rate can exceed the gas's collisions with a site. A star marks what is bound to the surface, and an amorphous face is one small patch, whose sites may not be typical. A product can fall back until its by-product leaves, or until a further step uses it up, which is assumed to take a second. An H atom that splits off an arriving molecule on a metal is assumed not to return. This method's transition states missed our check against measurements: r²SCAN+rVV10 put 18 of 19, mostly of small molecules on silicon and metals, lower against the gas than experiments do, and was off by 0.38 eV on average (76% of their mean size, or 3.7 decades in a rate at 250 °C), and rev-vdW-DF2 by 0.30 eV (59%). A second check judged r²SCAN+rVV10's mean errors by pass marks that we fixed beforehand. Its measurements are mostly of small molecules, and its desorptions mostly of weakly bound ones, near 200 K. The 55 free-energy barriers to desorption from metals were 22% off, mostly too high, which passes, but is no better than guessing one value for all (rev-vdW-DF2 was 30% off, mostly too low, and misses). Without Au and Ag r²SCAN+rVV10's error is 32%, which would miss. The 31 on bare oxides and graphite were 18% off, which passes (rev-vdW-DF2 was 29% off, and misses). The 20 prefactors of desorption were 1.5 decades off, mostly too high, which only just passes, but is no better than guessing one value for all. The 16 free-energy barriers to a first reaction on metals were 26% off, mostly too low, which misses (rev-vdW-DF2 was 26% off, mostly too low, and misses). The 14 free-energy barriers to a layer's decomposition on metals were 51% off, mostly too high, which misses, and is no better than guessing one value for all (rev-vdW-DF2 was 50% off, and misses). The worst was four times too high, in a perfect layer that left its fragments no free site, and 3 more layers gave no value. The 10 chances that a precursor reacts at a collision were 4.2 decades off, too high in 8, which misses, and is no better than guessing one value for all (rev-vdW-DF2 was 4.0 decades off, too high in 8, and misses). About half of those references are our estimates from the dose that saturates a face, whereas the calculation is for its best site. The 12 chances that H₂ or CH₄ reacts at a collision with a metal were 1.6 decades off, too high in 12, which passes (rev-vdW-DF2 was 1.0 decades off, too high in 10, and passes). The 43 full layers' densities were 27% off, which misses. On metals the outcome was right for 42 of 43 molecules that react on heating, and 18 of 27 that leave whole, which misses. Another 5 of its slowest cases hadn't ended. No rate was checked for a precursor of Mo, Ru or Hf, on a native oxide, or for any precursor on a layer. These are calculated steps on ideal slabs, and no forecast of whether or where a film grows, even where the methods agree. A rule that we built on such steps called 22 of 50 published cases of selective deposition rightly (44%), where always saying “no selectivity” gets 25."], "members": [{"member": "H₂ [hydrogen]", "note": "C₃H₉OSi* + H₂ → C₃H₁₀OSi + H*. In r²SCAN+rVV10 its products lie 0.57 eV above that top, which can matter more to its rate. In r²SCAN+rVV10 that rate is 10^-13.8 s⁻¹.", "r²SCAN+rVV10": 2.78, "rev-vdW-DF2": 2.82, "optB88-vdW": 2.95, "HSE06-D3(BJ)": 2.78, "ωB97M-V": 2.82}, {"member": "H₂O [water]", "note": "C₃H₉OSi* + H₂O → C₃H₁₀OSi + OH*. In r²SCAN+rVV10 its products lie 0.38 eV above that top, which can matter more to its rate. In r²SCAN+rVV10 that rate is 10^-1.5 s⁻¹. ", "r²SCAN+rVV10": 1.5, "rev-vdW-DF2": 1.64, "optB88-vdW": 1.58, "HSE06-D3(BJ)": 1.72, "ωB97M-V": 1.67}], "agreement": {"margin": 0.05, "all methods": {"on_each_member's_sign": {"agree": 2, "disagree": 0}, "on_each_pair's_order": {"agree": 1, "disagree": 0}}, "rev-vdW-DF2 against r²SCAN+rVV10": {"on_each_member's_sign": {"agree": 2, "disagree": 0}, "on_each_pair's_order": {"agree": 1, "disagree": 0}, "mean_difference": 0.09, "mean_absolute_difference_as_percent_of_the_mean_size": 4.2, "mean_absolute_difference_in_changes_between_members_as_percent_of_their_mean_size": 7.8}, "optB88-vdW against r²SCAN+rVV10": {"on_each_member's_sign": {"agree": 2, "disagree": 0}, "on_each_pair's_order": {"agree": 1, "disagree": 0}, "mean_difference": 0.125, "mean_absolute_difference_as_percent_of_the_mean_size": 5.8, "mean_absolute_difference_in_changes_between_members_as_percent_of_their_mean_size": 7.0}, "HSE06-D3(BJ) against r²SCAN+rVV10": {"on_each_member's_sign": {"agree": 2, "disagree": 0}, "on_each_pair's_order": {"agree": 1, "disagree": 0}, "mean_difference": 0.11, "mean_absolute_difference_as_percent_of_the_mean_size": 5.1, "mean_absolute_difference_in_changes_between_members_as_percent_of_their_mean_size": 17.2}, "ωB97M-V against r²SCAN+rVV10": {"on_each_member's_sign": {"agree": 2, "disagree": 0}, "on_each_pair's_order": {"agree": 1, "disagree": 0}, "mean_difference": 0.105, "mean_absolute_difference_as_percent_of_the_mean_size": 4.9, "mean_absolute_difference_in_changes_between_members_as_percent_of_their_mean_size": 10.2}}}]}